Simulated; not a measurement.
{"formula": "LaTiO3", "space_group": "R-3c", "property": "orbital make-up of the electronic states", "method": {"name": "r²SCAN+U (U = 1.4 eV on Ti), with Löwdin's projections of the states", "program": "our DFT code", "known_error": "In our tests on eleven compounds of Cr to Ni, VASP's U, which acts on other orbitals than our DFT code's, gave the d states 1 to 9 points more of the valence edge, in one made the lowest empty state another band's, and moved the d states' centre up by up to 0.4 eV and the anion's p down by up to 0.6 in the five where those were compared, while another choice of orbitals often changes a share by 10 to 60% of itself."}, "notes": ["Our DFT code projects the states on free atoms' orbitals, made orthogonal by Löwdin's method, and our own script averages over energy, so counts and shares are approximate.", "A shell's centre is the mean energy of the middle 80% of its filled states, over all its element's atoms, and its marks are the means around their 10% and 90% points. Its count includes its share of the bonds, so a formally empty shell has one too.", "What a shell has below the lowest energy that is counted, as in the 2s bands of N, O and F, is left out, so its count can be short.", "Energies are from the valence-band top, and states are counted down to −12 eV. A shell may have gaps between its marks, so its centre is a mean and needn't be a level. Weight in a distant band can pull a mark far out, and the centre too.", "The U lowers the filled states of the shell that it acts on and raises the empty ones, so these figures depend on its size.", "The shares of the highest filled and the lowest empty state are means over any states that are degenerate with them. Those within 0.3 eV can differ, since a flatter band nearby can outweigh that state.", "The rest of the states lies in shells that aren't named, such as most elements' outer s, or in no orbital, as between the atoms. Most metals' empty p shells aren't projected on, so their neighbours' counts and shares take in part of that weight.", "The d shell of La is wide enough to take in part of the neighbours' states, so its weight in the filled states can be too high.", "The f shell of La is empty in the free atom, so its count is mixed in from other states, and its weight in the filled states depends much on the projection.", "r²SCAN puts the empty f levels of La too low, so their share of the lowest empty states can be too high.", "The remaining notes are on the crystal's structure and ground state.", "r²SCAN+U can choose the wrong magnetic order, or give one to a crystal that really has none.", "A U can give moments to a compound with one d electron that really has none, as it does the metal SrVO₃, and VO₂, whose ions really pair."], "caution": "The crystal's structure or ground state is in some doubt; see the notes after the results.", "values": {"filled_shells": {"La 5d": {"electrons_per_atom": 1.2, "centre_eV": -5.3, "lower_mark_eV": -6.5, "upper_mark_eV": -3.5}, "La 4f": {"electrons_per_atom": 0.2, "centre_eV": -4.19, "lower_mark_eV": -5.9, "upper_mark_eV": -1.1}, "Ti 3d": {"electrons_per_atom": 2.1, "centre_eV": -3.61, "lower_mark_eV": -6.3, "upper_mark_eV": -0.1}, "O 2p": {"electrons_per_atom": 4.9, "centre_eV": -4.84, "lower_mark_eV": -6.3, "upper_mark_eV": -3.5}}, "shares_within_0.3_eV_of_the_valence_band_top_percent": {"Ti 3d": 76, "O 2p": 16, "La 5d": 4, "La 4f": 3, "the rest": 2}, "shares_within_0.3_eV_of_the_conduction_band_bottom_percent": {"Ti 3d": 82, "La 5d": 8, "La 4f": 5, "O 2p": 4, "the rest": 1}, "shares_of_the_highest_filled_state_percent": {"Ti 3d": 74, "O 2p": 16, "La 4f": 3, "La 5d": 1, "the rest": 6}, "shares_of_the_lowest_empty_state_percent": {"Ti 3d": 88, "La 5d": 8, "O 2p": 2, "La 4f": 1, "the rest": 1}}, "structure": {"cell": {"a": 5.749, "c": 13.13}, "sites": [["La", "6a", 0, 0, 0.25], ["Ti", "6b", 0, 0, 0], ["O", "18e", 0.4184, 0, 0.25]], "relaxed_in": "r²SCAN+U (U = 1.4 eV on Ti)", "starting_structure": "a calculated one from the Open Quantum Materials Database"}, "ground_state": {"method": "r²SCAN+U", "program": "our DFT code", "energy_above_hull_meV_per_atom": 11, "magnetic_order": "antiferromagnetic"}, "notes_on_the_results": {"notes": ["The remaining notes are on the crystal's structure and ground state.", "The crystal lies 11 meV per atom above another structure of this formula, a measured one (COD 1532652) in space group Pnma.", "The electrons with a U may settle in several states, and this is the lowest that a search found in this cell."]}, "run_times": {"this_property": ["Our DFT code, r²SCAN+U single point with density of states (10 atoms, 6×6×6 k-mesh, 12×12×12 k-mesh for the density of states, spin-polarised): 32 s on 16 vCPUs (AMD EPYC)."]}}